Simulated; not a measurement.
{"formula": "BeFeGe2O6", "space_group": "C2/c", "property": "refractive index and optical absorption", "method": {"name": "r²SCAN+U by independent particles, moved to HSE06's gap, without excitons, local fields, phonons or spin–orbit coupling", "program": "dft", "known_error": "We have no test on magnets, and in our tests on 54 other crystals with direct gaps over 1.2 eV, it missed the refractive index measured below the gap by 3% on average."}, "notes": ["In a magnet one shift for all transitions is crude, and those within an ion's own shell, which colour many such crystals, are missing.", "The onsets share the error of HSE06's gap. In our tests on 44 magnetic insulators of 3d metals, HSE06 missed the measured gap, mostly an edge of absorption, by 0.7 eV on average, and was usually too wide.", "The remaining notes are on the crystal's structure and ground state.", "In our tests on oxides, the gap in r²SCAN with a U missed measured ones by 0.5 eV on average, and was about as often too wide as too narrow.", "r²SCAN+U can choose the wrong magnetic order, or give one to a crystal that really has none."], "caution": "Some of these results are doubtful; see the notes after them.", "values": {"refractive_index_at_long_wavelengths": 1.79, "electronic_permittivity": 3.21, "refractive_index_at_589_nm": 1.82, "refractive_index_at_589_nm_by_polarisation": {"at 24° from c": 1.81, "at 46° from a": 1.82, "along b": 1.83}, "birefringence_at_long_wavelengths": 0.016, "birefringence_at_589_nm": 0.018, "abbe_number": 41, "onset_of_direct_absorption_at_1_per_μm_eV": 4.83, "onset_above_band_gap_eV": 1.96, "onset_of_direct_absorption_at_10_per_μm_eV": 5.66, "direct_absorption_at_589_nm_per_μm": 0, "efficiency_of_an_ideal_solar_cell_0.5_μm_thick_by_direct_absorption_percent": 0.2}, "structure": {"cell": {"a": 9.662, "b": 9.492, "c": 5.308, "beta": 112.35}, "sites": [["Be", "4e", 0, 0.1928, 0.25], ["Fe", "4e", 0, 0.8891, 0.25], ["Ge", "8f", 0.1883, 0.4101, 0.6903], ["O", "8f", 0.1001, 0.2548, 0.5493], ["O", "8f", 0.1135, 0.0877, 0.167], ["O", "8f", 0.1385, 0.445, 0.97]], "relaxed_in": "r²SCAN+U (U = 2.5 eV on Fe)", "starting_structure": "a calculated one from the Alexandria database"}, "ground_state": {"method": "r²SCAN+U", "program": "dft", "energy_above_hull_meV_per_atom": 50, "magnetic_order": "antiferromagnetic", "kind_of_order_is_decided_in_this_method": false}, "notes_on_the_results": {"notes": ["Every transition is moved up by 0.62 eV, which makes the least direct gap 2.95 eV, as in HSE06. The band gap in HSE06 is 2.87 eV, and without phonons nothing is absorbed between the two.", "The transition across r²SCAN+U's least direct gap, at Γ, is forbidden or nearly so: its Kane energy 2|p|²/m is under 0.01 eV. The first transition at that point whose mean Kane energy is 1 eV or more lies 1.96 eV higher.", "Direct absorption that is under 1 per μm, but can still matter in a thick piece, begins at the least direct gap of 2.95 eV.", "Some polarisation reaches 1 per μm at 4.20 eV, but from 4.24 to 4.57 eV none does, and only at 4.95 eV do they all. The first polarisation lies at 34° from a and the last perpendicular to the ab plane, 56° apart. In between, the strongest absorption falls back to 0.28 per μm, at 4.43 eV.", "Up to 10 eV, the mean ε₂, smoothed by 0.1 eV, has a peak of 2.4 at 8.0 eV.", "Sunlight (AM1.5G) offers 2.6 mA/cm² above the band gap of 2.87 eV, of which a film 500 nm thick on a mirror, with no reflection at its front, absorbs 0.1 by direct transitions. With only the radiative loss of a perfect absorber with that gap, a film's efficiency would be 0.2%.", "A weaker band lies below the main absorption, and the onset at 1 per μm may be either's.", "The remaining notes are on the crystal's structure and ground state.", "The magnetic order is undecided, since the lowest states are too close to rank with confidence.", "The gap depends on the order: in r²SCAN+U and on the same k-points, another state, with a net moment of 4.0 μB per formula unit, has a gap that is 0.12 eV narrower."]}, "run_times": {"this_property": ["HSE06 single point with band energies (20 atoms, 36 k-points, bands at 4 k-points, spin-polarised): 2.5 min on 16 vCPUs (Intel Xeon).", "r²SCAN+U single point with independent-particle optics (20 atoms, 168 k-points, 84-point k-mesh for the optics, 145 bands, k·p interpolation between the k-points, spin-polarised): 2.1 min on 16 vCPUs (Intel Xeon).", "r²SCAN+U single point with independent-particle optics (20 atoms, 168 k-points, 1 k-point for the optics, 38 empty bands, spin-polarised): 1.7 min on 16 vCPUs (Intel Xeon).", "Together these used 1.7 vCPU-hours."]}}